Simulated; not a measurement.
{"formula": "CaH2P2O7", "space_group": "C2/c", "property": "Seebeck coefficient against doping and temperature", "of": {"carriers": "electrons"}, "method": {"name": "Boltzmann equation at a constant relaxation time, on r²SCAN's bands with spin–orbit coupling", "program": "The DFT code and BoltzTraP2 26.3.1", "known_error": "In our only tests with gaps over 1 eV in r²SCAN, on three oxides and TiCoSb, whose gaps reach 2.2 eV, it fell short of all 14 measured coefficients, typically by a third. Our checks add no k-points between the lines that a note describes, so a value can occasionally be off by several times what they show, above all where many bands cross near an edge, as in a supercell."}, "notes": ["Each mass is that of one parabolic band with as many electrons and the same conductivity or Seebeck coefficient.", "The values without an axis are for grains of all orientations side by side. In so low a symmetry the axes are the conductivity's principal ones, which are found anew at each doping and temperature.", "While one sign of carrier conducts, the coefficient depends on how the relaxation time changes with energy, and not on its length. The second set of values has scattering in proportion to the density of states, which in doped crystals missed measurements by more, nearly always falling short, and sometimes had the wrong sign.", "The highest power factor is sought among the dopings of 10¹⁷ to 10²¹ per cm³ that give the coefficient the carriers' own sign, and leave the Fermi level within 0.5 eV of the gap.", "Doping only moves the Fermi level in the static crystal's bands, which is crude at 10²¹ per cm³. Phonon drag and polarons are left out, and whether the crystal can be so doped or so heated isn't calculated.", "The remaining notes are on the crystal's structure and ground state.", "The gap in r²SCAN is typically 20 to 30% too narrow, by our tests."], "caution": "Some of these results are doubtful; see the notes after them.", "structure": {"cell": {"a": 7.355, "b": 8.094, "c": 9.81, "beta": 100.97}, "sites": [["Ca", "4a", 0, 0, 0], ["H", "8f", 0.2138, 0.293, 0.1509], ["P", "8f", 0.1643, 0.3849, 0.6907], ["O", "4e", 0, 0.5252, 0.25], ["O", "8f", 0.0918, 0.24, 0.6049], ["O", "8f", 0.1949, 0.1728, 0.174], ["O", "8f", 0.2433, 0.0206, 0.8755]], "relaxed_in": "r²SCAN", "starting_structure": "a calculated one from the Materials Project"}, "values": {"net_doping_per_cm3": [1e+18, 1e+19, 1e+20, 1e+21], "seebeck_coefficient_microvolt_per_K": {"300 K": [-411, -220, -72, null], "600 K": [-501, -306, -130, null], "900 K": [-555, -358, -173, null]}, "seebeck_coefficient_with_scattering_by_density_of_states_microvolt_per_K": {"300 K": [-367, -179, -48, null], "600 K": [-455, -260, -94, null], "900 K": [-507, -310, -130, null]}, "seebeck_coefficient_by_axis_microvolt_per_K": {"best conducting": {"300 K": [-411, -220, -72, null], "600 K": [-501, -306, -130, null], "900 K": [-555, -358, -172, null]}, "second": {"300 K": [-411, -220, -72, null], "600 K": [-501, -306, -130, null], "900 K": [-555, -358, -172, null]}, "third": {"300 K": [-411, -220, -72, null], "600 K": [-501, -306, -130, null], "900 K": [-555, -358, -173, null]}}, "conductivity_over_relaxation_time_1e18_per_ohm_m_s": {"300 K": [0.053, 0.52, 5.1, null], "600 K": [0.052, 0.51, 5.0, null], "900 K": [0.05, 0.5, 4.9, null]}, "conductivity_over_relaxation_time_by_axis_1e18_per_ohm_m_s": {"best conducting": {"300 K": [0.054, 0.54, 5.2, null], "600 K": [0.053, 0.52, 5.1, null], "900 K": [0.051, 0.51, 5.0, null]}, "second": {"300 K": [0.052, 0.52, 5.1, null], "600 K": [0.051, 0.51, 5.0, null], "900 K": [0.05, 0.5, 4.9, null]}, "third": {"300 K": [0.052, 0.52, 5.0, null], "600 K": [0.051, 0.51, 4.9, null], "900 K": [0.05, 0.5, 4.9, null]}}, "fermi_level_above_the_conduction_band_bottom_eV": {"300 K": [-0.06, 0.01, 0.14, null], "600 K": [-0.17, -0.05, 0.13, null], "900 K": [-0.31, -0.12, 0.1, null]}, "conductivity_mass_in_electron_masses": {"300 K": [0.54, 0.54, 0.55, null], "600 K": [0.55, 0.55, 0.56, null], "900 K": [0.56, 0.56, 0.57, null]}, "seebeck_mass_in_electron_masses": {"300 K": [0.53, 0.53, 0.53, null], "600 K": [0.53, 0.53, 0.54, null], "900 K": [0.54, 0.54, 0.54, null]}, "highest_power_factor_over_relaxation_time_1e10_W_per_m_K2_s": {"300 K": 3.0, "600 K": 8.4, "900 K": 15}, "doping_at_that_power_factor_per_cm3": {"300 K": 4e+19, "600 K": 1e+20, "900 K": 2e+20}, "seebeck_coefficient_at_that_power_factor_microvolt_per_K": {"300 K": -128, "600 K": -132, "900 K": -133}, "gap_of_these_bands_eV": 6.53}, "ground_state": {"method": "r²SCAN", "program": "dft", "energy_above_hull_meV_per_atom": 0, "magnetic_order": "none"}, "notes_on_the_results": {"notes": ["The bands have a gap of 6.53 eV, against a gap of 6.53 eV without spin–orbit coupling.", "Within 0.3 eV of their bottom, the conduction bands have minima at Γ (one valley).", "The sums count the calculated bands' states within 1.2 eV of the band edges, with BoltzTraP2's limit on the Fermi function's argument (fd._FD_XMAX) set to 60. For the second set, our script finds the mean squared velocity at each energy in bins of 0.005 meV, on up to eight randomly shifted k-meshes.", "BoltzTraP2 interpolated the bands from 917 k-points that symmetry leaves distinct, and misses further points near the edges by about 1 meV. The crystal's lattice planes lie up to 9.6 Å apart, so each k-point near a band edge was put on a line of 16 across the zone, at right angles to those planes. As a check, the sums were repeated with lines of half as many, and with a Fourier series that is smoother from one line to the next, each time with other random shifts. That changes the given tables of Seebeck coefficients and conductivities by 2% or less, with a coefficient's size taken as at least 86 μV/K and at most 500.", "A null Seebeck coefficient at one doping is where the Fermi level would lie over 0.5 eV beyond the gap, which wasn't calculated."]}, "run_times": {"this_property": ["r²SCAN+SOC single point with band energies, 3 runs (24 atoms, 30 k-points): from 24 s (bands at 41 k-points) to 69 s (bands at 160 k-points) on 16 vCPUs (AMD EPYC), summing to 2.0 min.", "r²SCAN+SOC single point with band energies, 3 runs (24 atoms, 30 k-points): from 2.7 min to 5.2 min (both of those: bands at 240 k-points) on 16 vCPUs (Intel Xeon), summing to 11 min.", "BoltzTraP2, band interpolation and Boltzmann transport, 3 runs (24 atoms, 15 bands): from 25 s (463 irreducible k-points) to 34 s (917 irreducible k-points) on 4 vCPUs (Intel Xeon), summing to 88 s.", "BoltzTraP2, band interpolation and search for valleys (24 atoms, 15 bands, 204 irreducible k-points): 3 s on 4 vCPUs (Intel Xeon).", "Together these used 3.6 vCPU-hours."]}}